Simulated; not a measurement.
{"formula": "MgAg6Zn8", "space_group": "R-3", "property": "optical response and colour of a metal", "method": {"name": "r²SCAN", "program": "dft", "known_error": "In our tests on 21 metals, its reflectance near 633 nm missed the measured one by 4 percentage points in the median, but by 19 to 28 in copper, TiN and AuAl₂, and in an earlier test by 38 in VN."}, "notes": ["The spectrum is that of independent particles, without local fields or spin–orbit coupling. The free electrons' damping isn't calculated, but taken as 0.1 eV. The transitions between bands are smeared by 0.1 eV, and their lifetimes, which would smooth peaks and dips, are left out.", "A reflectance is a flat surface's at normal incidence, and the colour is that of its mirror reflection in daylight. They and ε are means over polarisations. The film is free-standing and has that mean ε, and the sunlight is AM1.5G. The sphere is far smaller than the wavelength, and a value for a range is a mean over photon energy.", "r²SCAN puts the filled d bands of Ag too high, so any transitions from them begin too low, in a true metal by some tenths of an eV.", "The lowest plasmon is taken as the first energy at which ε₁ rises through zero with an ε₂ under 2, or under 5 if that zero is sharp. The strongest peak of energy loss can lie far higher. Over 8 eV ε₁ often grazes zero, so the plasmon can be many eV wide, and another zero could have counted. Its energy hasn't been tested against measurement."], "values": {"unscreened_plasma_energy_of_free_electrons_eV": 6.06, "least_unscreened_plasma_energy_over_polarisations_eV": 5.35, "polarisation_of_plasmon_and_onset": "along c", "lowest_plasmon_eV": 9.57, "interband_onset_eV": null, "reflectance_percent": {"450 nm": 74, "550 nm": 73, "633 nm": 79, "650 nm": 80}, "permittivity_at_633_nm": {"ε1": -22, "ε2": 16}, "interband_ε2": {"0.5 eV": 97, "0.75 eV": 74, "1 eV": 67, "1.25 eV": 47, "1.5 eV": 31, "2 eV": 15, "3 eV": 8.1, "5 eV": 2.7}, "plasmonic_quality_−ε1/ε2_at_633_nm": 1.4, "colour_CIELAB": {"L*": 89, "a*": 2, "b*": 1, "C*": 2}, "sunlight_absorbed_by_an_opaque_piece_percent": 20, "daylight_through_a_10_nm_film_percent": 22, "width_of_hyperbolic_range_eV": 0.0, "absorption_of_a_small_sphere_in_water_um2_per_um3": {"400 to 700 nm": 12, "700 to 1350 nm": 2.0}, "mean_interband_ε2_from_800_to_2500_nm": 61}, "structure": {"cell": {"a": 7.329, "c": 16.048}, "sites": [["Mg", "3a", 0, 0, 0], ["Ag", "18f", 0.0249, 0.25, 0.6308], ["Zn", "6c", 0, 0, 0.2334], ["Zn", "18f", 0.0004, 0.3163, 0.1354]], "relaxed_in": "r²SCAN", "starting_structure": "a calculated one from the Alexandria database"}, "ground_state": {"method": "r²SCAN", "program": "dft", "energy_above_hull_meV_per_atom": 92, "magnetic_order": "none"}, "notes_on_the_results": {"notes": ["The free electrons' plasma energy is 6.06 eV (5.4 across c and 7.3 along c). The plasmon is given for light polarised along c, where the crystal conducts best. With the transitions between bands, the lowest plasmon lies at 9.57 eV, where that polarisation's ε₁ rises through zero and ε₂, with the free electrons' part, is 1.3.", "For light polarised along c, the ε₂ of the transitions between bands is already over 1 at 0.3 eV, the lowest energy that is looked at, so no onset is given. A clear window, in which it stays under 1 just above the plasmon, is looked for only where the plasmon lies under 5 eV.", "At 633 nm, depending on the polarisation, it reflects 81% across c and 74% along c, a contrast of 7 points.", "The absorption of a small sphere of it in water has no strong, clear peak between 0.5 and 5 eV, but rises to 197 μm² per μm³ by 5 eV. The sphere's plasmon needs ε₁ near −3.5 and a small ε₂."]}, "run_times": {"this_property": ["r²SCAN single point with independent-particle optics (15 atoms, 324 k-points, 188 bands, k·p interpolation between the k-points): 1.9 min on 16 vCPUs (Intel Xeon)."]}}